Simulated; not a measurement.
{"formula": "Y2O2(SO4)", "space_group": "I-42m", "property": "spin–orbit splittings at the band edges", "method": {"name": "r²SCAN with spin–orbit coupling", "program": "dft", "known_error": "In our tests on 11 semiconductors with no atom heavier than tellurium, r²SCAN's split-off energies were typically 5% under the measured ones (in Carrier and Wei, arXiv:cond-mat/0403409), while its gaps are usually too narrow, and its spin splittings have had only one test against measurement (Sakano et al., arXiv:1205.3005)."}, "notes": ["The bands, and so the gap, were made self-consistent with spin–orbit coupling, with no atom moved.", "Coordinates of k are in the reciprocal axes of the conventional cell.", "The remaining notes are on the crystal's structure and ground state.", "The gap in r²SCAN is typically 20 to 30% too narrow, by our tests."], "caution": "The crystal's structure or ground state is in some doubt; see the notes after the results.", "structure": {"cell": {"a": 4.005, "c": 14.234}, "sites": [["Y", "4e", 0, 0, 0.3239], ["S", "2a", 0, 0, 0], ["O", "4d", 0, 0.5, 0.25], ["O", "8i", 0.2092, 0.2092, 0.0613]], "relaxed_in": "r²SCAN", "starting_structure": "a guess, made by putting other elements into another crystal's structure, and relaxing or resizing it with learned potentials"}, "values": {"r²SCAN_gap_without_the_coupling_eV": 5.93, "r²SCAN_gap_with_the_coupling_eV": 5.93, "valence_top_at": "zone-boundary point k = (0.5, 0.5, 0)", "conduction_bottom_at": "Γ", "valence_spin_splitting_meV": 0, "valence_spin_splitting_coefficient_α_eV_Å": "under 0.05", "conduction_spin_splitting_meV": 0, "conduction_spin_splitting_coefficient_α_eV_Å": "under 0.05"}, "ground_state": {"method": "r²SCAN", "program": "dft", "energy_above_hull_meV_per_atom": 61, "magnetic_order": "none"}, "notes_on_the_results": {"notes": ["Without the coupling, neither edge is a threefold level that lies clear of the other bands, so no split-off energy is given.", "Spins at the valence edge: the band's two branches lie within 1 meV of each other. Near the zone-boundary point k = (0.5, 0.5, 0) they have no splitting that is linear in k, or one with a coefficient under 0.05 eV Å. The fit gives about 0.022, which is too small to be resolved here.", "Spins at the conduction edge: the band's two branches lie within 1 meV of each other. Near Γ they have no splitting that is linear in k, or one with a coefficient under 0.05 eV Å.", "The remaining notes are on the crystal's structure and ground state.", "The crystal lies 61 meV per atom above another structure of this formula, one built by analogy with a form of La₂SO₆, in space group C2/c."]}, "run_times": {"this_property": ["r²SCAN+SOC single point with band energies (9 atoms, 72 k-points, with a search for the band edges over many further k-points): 11 s on 16 vCPUs (AMD EPYC)."]}}